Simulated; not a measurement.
{"formula": "HgTiO3", "space_group": "R-3c", "property": "spin–orbit splittings at the band edges", "method": {"name": "r²SCAN with spin–orbit coupling", "program": "dft", "known_error": "In our tests on 11 semiconductors with no atom heavier than tellurium, r²SCAN's split-off energies were typically 5% under the measured ones (in Carrier and Wei, arXiv:cond-mat/0403409), while its gaps are usually too narrow, and its spin splittings have had only one test against measurement (Sakano et al., arXiv:1205.3005)."}, "notes": ["The bands, and so the gap, were made self-consistent with spin–orbit coupling, with no atom moved.", "The crystal has an inversion, which with time reversal keeps every level twofold, so no band's spins are split.", "The remaining notes are on the crystal's structure and ground state.", "The measured crystal that matches it was made under high pressure, and may be only metastable at normal pressure.", "A real form can lie above another if it is made at high pressure or temperature. DFT can also misrank two forms, as r²SCAN puts rutile above anatase, and hcp Co above bcc.", "The gap in r²SCAN is typically 20 to 30% too narrow, by our tests."], "values": {"r²SCAN_gap_without_the_coupling_eV": 1.83, "r²SCAN_gap_with_the_coupling_eV": 1.75, "valence_top_at": "Γ", "conduction_bottom_at": "Γ", "valence_spin_splitting_meV": 0, "valence_spin_splitting_coefficient_α_eV_Å": 0, "conduction_spin_splitting_meV": 0, "conduction_spin_splitting_coefficient_α_eV_Å": 0}, "structure": {"cell": {"a": 5.385, "c": 13.64}, "sites": [["Hg", "6a", 0, 0, 0.25], ["Ti", "6b", 0, 0, 0], ["O", "18e", 0.4166, 0, 0.25]], "relaxed_in": "r²SCAN", "starting_structure": "a measured one from the Crystallography Open Database"}, "ground_state": {"method": "r²SCAN", "program": "dft", "energy_above_hull_meV_per_atom": 73, "magnetic_order": "none"}, "notes_on_the_results": {"notes": ["Without the coupling, neither edge is a threefold level that lies clear of the other bands, so no split-off energy is given.", "The remaining notes are on the crystal's structure and ground state.", "Another structure of this formula, one built by analogy with a form of CdTiO₃, in space group R-3, lies 19 meV per atom below the crystal."]}, "run_times": {"this_property": ["r²SCAN+SOC single point with band energies (10 atoms, 108 k-points, with a search for the band edges over many further k-points): 6 s on 16 vCPUs (AMD EPYC)."]}}